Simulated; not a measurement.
{"formula": "C18H18Cl2N2", "space_group": "P2_1/c", "property": "electric field gradients and quadrupole couplings", "method": {"name": "r²SCAN+rVV10", "program": "dft", "known_error": "In our tests on 74 crystals, 83 quadrupole couplings of various elements lay typically 10% from the measured ones, and within 25% four times in five, though small ones can be far off."}, "notes": ["The gradients are for atoms at rest. Vzz is the tensor's principal value of largest size. A coupling is the size of eQVzz/h, for the isotope's tabulated quadrupole moment Q (Stone, IAEA, INDC(NDS)-0833, 2021). A site's number counts its element's sites in the structure's order.", "Our tests had no ²H, and no ¹⁴N in a molecule. Where water or a CH₃, NH₃ or NH₄ group turns, a measured coupling is an average, and can be far smaller.", "The remaining notes are on the crystal's structure and ground state.", "In a crystal of molecules, the gap in r²SCAN+rVV10 was typically 35 to 45% narrower than by G₀W₀ in our tests."], "caution": "Some of these results are doubtful; see the notes after them.", "structure": {"cell": {"a": 7.589, "b": 7.131, "c": 15.94, "beta": 114.91}, "sites": [["C", "4e", 0.0156, 0.0796, 0.0326], ["C", "4e", 0.1159, 0.7453, 0.5025], ["C", "4e", 0.1803, 0.5352, 0.7927], ["C", "4e", 0.2115, 0.1985, 0.1805], ["C", "4e", 0.2336, 0.1539, 0.2706], ["C", "4e", 0.2684, 0.1253, 0.6617], ["C", "4e", 0.3063, 0.205, 0.8369], ["C", "4e", 0.3421, -0.0096, 0.7304], ["C", "4e", 0.3607, 0.0289, 0.8192], ["H", "4e", 0.0483, 0.528, 0.8043], ["H", "4e", 0.1017, 0.6587, 0.947], ["H", "4e", 0.0813, 0.6802, 0.0536], ["H", "4e", 0.1534, 0.6318, 0.7357], ["H", "4e", 0.266, 0.6981, 0.5386], ["H", "4e", 0.2559, 0.0966, 0.5927], ["H", "4e", 0.2956, 0.5909, 0.8558], ["H", "4e", 0.3842, 0.6459, 0.2149], ["H", "4e", 0.4177, 0.574, 0.374], ["N", "4e", 0.1519, 0.0578, 0.1139], ["Cl", "4e", 0.3311, 0.249, 0.4491]], "relaxed_in": "r²SCAN+rVV10", "starting_structure": "a measured one from the Crystallography Open Database"}, "values": {"sites": {"C1": {"Vzz_1e21_V_per_m2": 3.61, "asymmetry": 0.1}, "C2": {"Vzz_1e21_V_per_m2": 0.84, "asymmetry": 0.71}, "C3": {"Vzz_1e21_V_per_m2": 0.98, "asymmetry": 0.65}, "C4": {"Vzz_1e21_V_per_m2": -2.27, "asymmetry": 0.85}, "C5": {"Vzz_1e21_V_per_m2": 2.12, "asymmetry": 0.07}, "C6": {"Vzz_1e21_V_per_m2": 2.2, "asymmetry": 0.3}, "C7": {"Vzz_1e21_V_per_m2": -3.55, "asymmetry": 0.94}, "C8": {"Vzz_1e21_V_per_m2": 2.96, "asymmetry": 0.06}, "C9": {"Vzz_1e21_V_per_m2": 2.26, "asymmetry": 0.31}, "H1": {"Vzz_1e21_V_per_m2": 2.76, "asymmetry": 0.03, "isotope": "2H", "quadrupole_coupling_size_MHz": 0.191, "highest_NQR_line_MHz": 0.144}, "H2": {"Vzz_1e21_V_per_m2": 2.83, "asymmetry": 0.03, "isotope": "2H", "quadrupole_coupling_size_MHz": 0.196, "highest_NQR_line_MHz": 0.148}, "H3": {"Vzz_1e21_V_per_m2": 2.78, "asymmetry": 0.03, "isotope": "2H", "quadrupole_coupling_size_MHz": 0.192, "highest_NQR_line_MHz": 0.146}, "H4": {"Vzz_1e21_V_per_m2": 2.8, "asymmetry": 0.03, "isotope": "2H", "quadrupole_coupling_size_MHz": 0.194, "highest_NQR_line_MHz": 0.146}, "H5": {"Vzz_1e21_V_per_m2": 2.8, "asymmetry": 0.04, "isotope": "2H", "quadrupole_coupling_size_MHz": 0.194, "highest_NQR_line_MHz": 0.147}, "H6": {"Vzz_1e21_V_per_m2": 2.9, "asymmetry": 0.07, "isotope": "2H", "quadrupole_coupling_size_MHz": 0.2, "highest_NQR_line_MHz": 0.154}, "H7": {"Vzz_1e21_V_per_m2": 2.79, "asymmetry": 0.04, "isotope": "2H", "quadrupole_coupling_size_MHz": 0.193, "highest_NQR_line_MHz": 0.146}, "H8": {"Vzz_1e21_V_per_m2": 2.85, "asymmetry": 0.06, "isotope": "2H", "quadrupole_coupling_size_MHz": 0.197, "highest_NQR_line_MHz": 0.151}, "H9": {"Vzz_1e21_V_per_m2": 2.91, "asymmetry": 0.07, "isotope": "2H", "quadrupole_coupling_size_MHz": 0.201, "highest_NQR_line_MHz": 0.154}, "N": {"Vzz_1e21_V_per_m2": -9.11, "asymmetry": 0.18, "isotope": "14N", "quadrupole_coupling_size_MHz": 4.5, "highest_NQR_line_MHz": 3.58}, "Cl": {"Vzz_1e21_V_per_m2": 34.0, "asymmetry": 0.14, "Vzz_axis": "towards a neighbouring C", "isotope": "35Cl", "quadrupole_coupling_size_MHz": 67.1, "highest_NQR_line_MHz": 33.6}}}, "ground_state": {"method": "r²SCAN+rVV10", "program": "dft", "energy_above_hull_meV_per_atom": 238, "magnetic_order": "none"}, "notes_on_the_results": {"notes": ["Among the atoms of Cl, Vzz lies along 2 different directions.", "By Löwdin's projections, Cl's p orbital along the axis of Vzz holds 1.29 electrons, and the two across it 1.94 each on average. These counts move charge from anions to cations, so they compare only between sites with like neighbours, and to about 0.03 electron. In our tests such counts followed large changes of a gradient, but not always those of about 10%.", "Where the asymmetry is near 1, Vzz's sign and axis say little.", "The remaining notes are on the crystal's structure and ground state.", "Its volume ends 9% smaller than in the measured structure from which it began. The calculation leaves out thermal and zero-point expansion."]}, "run_times": {"this_property": ["r²SCAN+rVV10 single point with electric field gradients (80 atoms, 48 k-points): 24 s on 16 vCPUs (Intel Xeon).", "r²SCAN+rVV10 single point (80 atoms, 48 k-points): 52 s on 16 vCPUs (Intel Xeon).", "Together these used 20 vCPU-minutes."]}}